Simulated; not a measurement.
{"formula": "BaMnO(BO3)", "space_group": "Pnma", "property": "surface energy and band edges", "of": {"face": "(1 0 1)", "termination": "O (out of BaO3), with B at 0.99 Å, Ba at 1.38 Å, BaO2 (out of BaO3) at 1.49 Å and O at 2.38 Å beneath it as cut"}, "method": {"name": "r²SCAN+U (U = 1.7 eV on Mn) on a slab, with HSE06 for the band edges that are marked so", "program": "dft", "known_error": "Magnets with a gap are untested, and on ten faces of other crystals ionisation energies were on average 0.8 eV too low in r²SCAN and 0.4 eV off in HSE06, and up to 1.7 and 1.1 too low. No slab in those tests had a U."}, "notes": ["The slab was started in the crystal's magnetic order, and no other was tried at the face.", "The band edges are the crystal's own, and leave out the face's states in the gap.", "The moments are sizes, for each element's outermost atoms, however deep those lie. Each is within a sphere whose radius is about 0.4 of its atom's shortest bond, so a change in that bond at the face changes the value by that alone.", "The cut isn't flat, but goes round some atoms.", "The cut breaks 14.7 Ba–O (2.57 to 2.79 Å) and 5.9 Mn–O (2.42 Å) bonds per nm², for the two new faces together.", "In the slab's middle, the orbitals that have a U started from the crystal's own filling. Near its faces they went on from a thinner slab's, which had started from that too. The free atoms were slightly shaken. The outer ions' other fillings weren't searched, and one may lie lower.", "The slab is bare and stoichiometric. A learned potential (PET-OMat) chose its cut and starting positions, from which r²SCAN+U relaxed it, with its middle held. A reconstruction may have been missed.", "The remaining notes are on the crystal's structure and ground state.", "In our tests on oxides, the gap in r²SCAN with a U missed measured ones by 0.5 eV on average, and was about as often too wide as too narrow.", "r²SCAN+U can choose the wrong magnetic order, or give one to a crystal that really has none."], "caution": "Some of these results are doubtful; see the notes after them.", "values": {"surface_energy_J_per_m2": 0.76, "ionisation_energy_eV": 4.22, "electron_affinity_eV": 2.24, "ionisation_energy_hse06_eV": 5.04, "electron_affinity_hse06_eV": 1.61, "gap_at_face_eV": 1.67, "filled_surface_states_above_valence_top_eV": 0.31, "tensile_surface_stress_averaged_over_directions_N_per_m": 0.9, "outer_atoms_move_out_from_slab_middle_A": {"O": -0.42}, "moment_within_spheres_of_topmost_atoms_μB": {"Mn": 3.27}, "their_moment_within_spheres_in_the_crystal_μB": {"Mn": 3.29}}, "structure": {"cell": {"a": 6.45, "b": 6.137, "c": 9.028}, "sites": [["Ba", "4c", 0.0111, 0.25, 0.3693], ["Mn", "4a", 0, 0, 0], ["B", "4c", 0.2876, 0.25, 0.7414], ["O", "4c", 0.2477, 0.25, 0.8909], ["O", "4c", 0.406, 0.25, 0.4035], ["O", "8d", 0.1924, 0.5532, 0.1666]], "relaxed_in": "r²SCAN+U (U = 1.7 eV on Mn)", "starting_structure": "a guess, made by putting other elements into another crystal's structure, and relaxing or resizing it with learned potentials", "slab": {"atoms": 84, "thickness_A": 15.7, "surface_cell": {"a": 6.14, "b": 11.1, "gamma": 90.0}}}, "ground_state": {"method": "r²SCAN+U", "program": "dft", "energy_above_hull_meV_per_atom": 0, "magnetic_order": "ferromagnetic", "kind_of_order_is_decided_in_this_method": false}, "notes_on_the_results": {"notes": ["In HSE06 the crystal and the slab may have their open shells in different states, so its band edges are less sure.", "The remaining notes are on the crystal's structure and ground state.", "The magnetic order is undecided, since the lowest states are too close to rank with confidence.", "The gap depends on the order: in r²SCAN+U and on the same k-points, another state, with opposed spins and no net moment, has a gap that is 0.19 eV wider."]}, "run_times": {"this_property": ["The learned potential PET-OMat, first guess at the structure, which DFT may not use (28 atoms): 11 s on 4 vCPUs (AMD EPYC).", "The learned potential PET-OMat, screening and relaxations of candidate slabs, 4 runs: from 78 s (at most 96 atoms, 1 face) to 8.4 min (at most 96 atoms, 9 faces) on 16 vCPUs (AMD EPYC), summing to 20 min.", "r²SCAN+U relaxation in a fixed cell, 9 runs (spin-polarised): from 37 s (28 atoms, 48 k-points, 6 steps) to 4.1 min (84 atoms, 9 k-points, cell with vacuum, 7 steps) on 16 vCPUs, summing to 16 min.", "r²SCAN+U single point, 11 runs (spin-polarised): from 11 s (28 atoms, 48 k-points) to 3.6 min (84 atoms, 8 k-points, cell with vacuum) on 16 vCPUs, summing to 13 min.", "r²SCAN+U single point (28 atoms, 40 k-points, spin-polarised): 54 s on 4 vCPUs (Intel Xeon).", "r²SCAN+U single point with band energies, 3 runs (84 atoms, spin-polarised, cell with vacuum): from 3.1 min (12 k-points, bands at 17 k-points) to 3.5 min (16 k-points, bands at 20 k-points) on 16 vCPUs (AMD EPYC), summing to 9.7 min.", "r²SCAN+U single point with band energies (28 atoms, 24 k-points, bands at 1 k-point, spin-polarised): 38 s on 4 vCPUs (Intel Xeon).", "HSE06 single point (28 atoms, 24 k-points, spin-polarised): 60 s on 16 vCPUs (Intel Xeon).", "HSE06 single point, 3 runs (56 atoms, 4 k-points, spin-polarised, cell with vacuum): 35 to 87 min each on 16 vCPUs, summing to 2.9 h.", "Together these used 63 vCPU-hours.", "These runs were for 3 cuts of its faces together."]}}